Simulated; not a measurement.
{"formula": "LaSc2Zr", "space_group": "P4/mmm", "property": "orbital make-up of the electronic states", "method": {"name": "r²SCAN, with Löwdin's projections of the states", "program": "our DFT code", "known_error": "In our tests on 61 crystals, our DFT code and VASP agreed within 0.05 eV on a centre and 1 point on a share nine times in ten, but another choice of orbitals often changes a share by 10 to 60% of itself, and typically moves a centre by 0.1 eV, or by 0.3 for an early metal's d and 0.7 for a metal's p."}, "notes": ["Our DFT code projects the states on free atoms' orbitals, made orthogonal by Löwdin's method, and our own script averages over energy, so counts and shares are approximate.", "A shell's centre is the mean energy of the middle 80% of its filled states, over all its element's atoms, and its marks are the means around their 10% and 90% points. Its count includes its share of the bonds, so a formally empty shell has one too.", "Energies are from the Fermi level, and states are counted down to −12 eV, or −17 for La 5d, Sc 3d and Zr 4d. A shell may have gaps between its marks, so its centre is a mean and needn't be a level. Weight in a distant band can pull a mark far out, and the centre too.", "Densities of states are of both spins, and are converged to about 5%, except beside narrow peaks and in dips. Those at the Fermi level are averaged over about 0.1 eV, so beside a steep edge they take in its tail.", "The rest of the states lies in shells that aren't named, such as most elements' outer s, or in no orbital, as between the atoms. Most metals' empty p shells aren't projected on, so their neighbours' counts and shares take in part of that weight.", "The d shells of La and Sc are wide enough to take in part of the neighbours' states, so their weight in the filled states and at the Fermi level can be too high.", "The f shell of La is empty in the free atom, so its count is mixed in from other states, and its weight in the filled states and at the Fermi level depends much on the projection."], "caution": "The crystal's structure or ground state is in some doubt; see the notes after the results.", "structure": {"cell": {"a": 3.329, "c": 9.827}, "sites": [["La", "1a", 0, 0, 0], ["Sc", "2h", 0.5, 0.5, 0.2817], ["Zr", "1b", 0, 0, 0.5]], "relaxed_in": "r²SCAN", "starting_structure": "a calculated one from the Alexandria database"}, "values": {"filled_shells": {"La 5d": {"electrons_per_atom": 2.7, "centre_eV": -0.98, "lower_mark_eV": -2.4, "upper_mark_eV": -0.2}, "La 4f": {"electrons_per_atom": 0.1, "centre_eV": -0.53, "lower_mark_eV": -1.6, "upper_mark_eV": -0.1}, "Sc 3d": {"electrons_per_atom": 1.7, "centre_eV": -0.83, "lower_mark_eV": -2.0, "upper_mark_eV": -0.1}, "Zr 4d": {"electrons_per_atom": 3.3, "centre_eV": -1.05, "lower_mark_eV": -2.2, "upper_mark_eV": -0.2}}, "states_at_the_fermi_level_per_eV_per_atom": 1.49, "mean_states_per_eV_per_atom_in_ranges_from_the_fermi_level": {"−1.5 to 0 eV": 1.38, "−0.3 to 0 eV": 1.61, "0 to 0.3 eV": 1.27, "0 to 1.5 eV": 1.56}, "shares_at_the_fermi_level_percent": {"Sc 3d": 36, "La 5d": 24, "Zr 4d": 23, "La 4f": 3, "the rest": 13}, "states_at_the_fermi_level_per_eV_per_atom_of_its_element": {"La 5d": 1.45, "La 4f": 0.17, "Sc 3d": 1.08, "Zr 4d": 1.36}}, "ground_state": {"method": "r²SCAN", "program": "our DFT code", "energy_above_hull_meV_per_atom": 88, "magnetic_order": "antiferromagnetic", "kind_of_order_is_decided_in_this_method": false}, "notes_on_the_results": {"notes": ["Within 1.5 eV of the Fermi level the density of states, per eV and atom and averaged over about 0.1 eV, is highest (2.23) at +1.35 eV. Within 1.5 eV of the Fermi level it is lowest (0.83) at −1.20 eV.", "The remaining notes are on the crystal's structure and ground state.", "The magnetic order is undecided, since the lowest states are too close to rank with confidence. DFT often gives a metal weak moments that the real one lacks, so this one's may not be real."]}, "run_times": {"this_property": ["Our DFT code, r²SCAN single point with density of states (8 atoms, 363 k-points, 1,600-point k-mesh for the density of states, spin-polarised): 65 s on 16 vCPUs (AMD EPYC)."]}}